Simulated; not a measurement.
{"formula": "Mg5PdSn", "space_group": "P4/mmm", "property": "relaxed structure and formation energy", "method": {"name": "r²SCAN", "program": "dft", "known_error": "On alloys and other crystals with few anions or none in our tests, it missed measured formation enthalpies by 0.05 eV per atom and volumes by 1.5% on average. Its competing phases and elements may have used any of our builds. Put on one zero, their energies agreed within 0.13 meV per atom in nine of ten, but about one magnetic run in fifty ended in another state."}, "notes": ["A learned potential took the relaxation's first steps, and DFT finished it. No distortion of lower symmetry was looked for, except any that an order of spins or orbitals brings, so the crystal may be unstable against one.", "The values with spin–orbit coupling rest on a further run, with no atom moved. All the others leave it out.", "The hull is built from a list of measured and predicted phases of these elements, in the same method. Most of those were relaxed by a learned potential and then loosely by DFT, which in a few left the potential's cell as it was.", "In our tests the cohesive energies of 22 transition metals missed by 0.4 eV per atom on average, and a compound carries its elements' errors in proportion.", "The states at the Fermi level are averaged over about 0.1 eV.", "A label such as Mg1 counts that element's sites, in the structure's order.", "The formation energy is relative to hcp Mg, fcc Pd (ferromagnetic in r²SCAN, unlike the real metal; the moments lower that metal by about 10 meV per Pd atom) and grey Sn.", "Our list of phases has no other structure of this formula, so none was compared.", "r²SCAN puts grey tin, the reference for Sn, about 0.1 eV per atom too far below white tin, the metal (against the real difference in Mehl et al., arXiv:2010.07168). So a metal's formation energy can be about 0.1 eV too high for each Sn atom, as our fit to measured intermetallics also finds, with a wide scatter. That changes its energy above the hull only where elemental Sn is a competing phase."], "structure": {"cell": {"a": 4.576, "c": 7.156}, "sites": [["Mg", "1a", 0, 0, 0], ["Mg", "4i", 0, 0.5, 0.2502], ["Pd", "1c", 0.5, 0.5, 0], ["Sn", "1b", 0, 0, 0.5]], "relaxed_in": "r²SCAN", "before_relaxation": {"source": "a calculated one from the Alexandria database", "space_group": "P4/mmm", "cell": {"a": 4.554, "c": 7.341}, "sites": [["Mg", "1a", 0, 0, 0], ["Mg", "4i", 0, 0.5, 0.2526], ["Pd", "1c", 0.5, 0.5, 0], ["Sn", "1b", 0, 0, 0.5]]}}, "values": {"formation_energy_eV_per_atom": -0.252, "energy_above_hull_meV_per_atom": 99, "cohesive_energy_eV_per_atom": 2.53, "band_gap_eV": 0.0, "states_at_fermi_level_per_eV_per_atom": 0.3, "unenhanced_sommerfeld_coefficient_mJ_per_K2_per_mol_of_atoms": 0.72, "density_g_per_cm3": 3.84, "volume_Å3_per_atom": 21.41, "magnetic_order": "none", "formation_energy_with_spin_orbit_eV_per_atom": -0.251, "band_gap_with_spin_orbit_eV": 0.0, "states_at_fermi_level_with_spin_orbit_per_eV_per_atom": 0.3, "dimensions_of_bonding": 3, "is_polar": false, "nearest_neighbours_Å": {"Mg–Sn": 2.9, "Mg–Mg": 2.91, "Mg–Pd": 2.91}, "neighbours": {"Mg1": "8 Mg at 2.91 Å and 4 Pd at 3.24 Å", "Mg2": "2 Sn at 2.90 Å, 8 Mg (2 at 2.91, 4 at 3.24 and 2 at 3.58 Å) and 2 Pd at 2.91 Å", "Pd": "12 Mg (8 at 2.91 and 4 at 3.24 Å) [distorted cuboctahedron]", "Sn": "8 Mg at 2.90 Å [cube]"}, "lowest_mixture_of_other_formulas": [{"formula": "Mg2Sn", "space_group": "Fm-3m", "share_of_atoms": 0.429, "formation_energy_eV_per_atom": -0.26, "structure_is_from": "the Materials Project"}, {"formula": "Mg5Pd2", "space_group": "P6_3/mmc", "share_of_atoms": 0.294, "formation_energy_eV_per_atom": -0.468, "structure_is_from": "the Materials Project"}, {"formula": "Mg26Pd7", "space_group": "Fm-3", "share_of_atoms": 0.277, "formation_energy_eV_per_atom": -0.366, "structure_is_by_analogy": true}], "energy_above_that_mixture_meV_per_atom": 99}, "notes_on_the_results": {"notes": ["No moments survive from a start with parallel spins."]}, "run_times": {"relaxation_and_ground_state": ["The learned potential PET-MAD, first guess at the structure, which DFT may not use (7 atoms): 13 s on 4 vCPUs (AMD EPYC).", "r²SCAN single point, 4 runs (7 atoms): from 3 s (216 k-points, light settings) to 13 s (64 k-points, spin-polarised) on 4 vCPUs (AMD EPYC), summing to 28 s.", "r²SCAN relaxation (7 atoms, 256 k-points, 5 steps): 7 s on 4 vCPUs (AMD EPYC).", "r²SCAN single point with band energies (7 atoms, 294 k-points, bands at 157 k-points): 7 s on 4 vCPUs (AMD EPYC).", "r²SCAN single point with density of states (7 atoms, 128 k-points, 1,024-point k-mesh for the density of states): 6 s on 4 vCPUs (AMD EPYC).", "r²SCAN+SOC single point with density of states (7 atoms, 128 k-points, 1,024-point k-mesh for the density of states): 13 s on 16 vCPUs (AMD EPYC).", "Together these used 7.5 vCPU-minutes."]}}